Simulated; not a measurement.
{"formula": "Cs4(O2)6Br", "space_group": "Im-3", "property": "magnetic ordering temperature, exchange couplings and magnons", "method": {"name": "r²SCAN linear response, with a classical Monte Carlo", "program": "The DFT code and UppASD 6.0.2", "known_error": "Our tests had too few crystals with such spins to give its error."}, "notes": ["These values belong to the calculated collinear order, which may well not be the real one, and another order would have others.", "The spins are turned slightly, with all the electrons free to relax, and the energy is mapped on E = −Σ J e·e over pairs of unit vectors, so a positive J favours parallel spins.", "The response is on a k-mesh of 125 points, with 182 empty bands and a smearing of 0.05 eV.", "The Curie–Weiss temperature is much rougher than an ordering temperature, and can have the wrong sign where couplings compete.", "With the same couplings, quantum spins S would have mean-field and Curie–Weiss temperatures (S + 1)/S times as large as these classical ones.", "The remaining notes are on the crystal's structure and ground state.", "r²SCAN can choose the wrong magnetic order, or give one to a crystal that really has none."], "caution": "Some of these results are doubtful; see the notes after them.", "values": {"curie_temperature_K": null}, "structure": {"cell": {"a": 9.184}, "sites": [["Cs", "8c", 0.25, 0.25, 0.25], ["Br", "2a", 0, 0, 0], ["O", "24g", 0, 0.1111, 0.4313]], "relaxed_in": "r²SCAN", "starting_structure": "a calculated one from the Alexandria database"}, "ground_state": {"method": "r²SCAN", "program": "dft", "energy_above_hull_meV_per_atom": 45, "magnetic_order": "ferromagnetic", "kind_of_order_is_decided_in_this_method": false}, "notes_on_the_results": {"notes": ["None of the figures below is given as a value, since its spins lie on molecules or small clusters, whose atoms turn together, and the model takes each atom for a spin of its own.", "In this calculation it is an insulator. Its spins are O 0.25 μB, with what they induce around them.", "The chief couplings in meV, each with the first atom's number of such neighbours: O–O +56.0 (1 at 1.26 Å), +19.6 (1 at 2.04 Å), −9.4 (1 at 2.40 Å), −0.01 (4 at 3.65 Å), 0.00 (4 at 3.99 Å), −0.01 (4 at 5.88 Å), +0.07 (2 at 6.22 Å).", "All of one atom's couplings add up to: O +66.3 meV. The model fades them out between 7 and 14 Å, and each sum is of the faded ones, though the chief couplings are given whole.", "This order isn't quite stable in the model, but cooling it in UppASD finds nothing that is lower by a thousandth of its energy.", "In a classical Monte Carlo (UppASD) it is disordered even at a twenty-fifth of the 257 K of mean field, so no ordering temperature or magnons are given. Its couplings of over a twentieth of the strongest join the spins only into small groups. The Curie–Weiss temperature is +257 K for these classical spins.", "The remaining notes are on the crystal's structure and ground state.", "The magnetic order is undecided, since the lowest states are too close to rank with confidence.", "Where a spin is spread over several atoms, as here, the gap in r²SCAN was typically about half of HSE06's in our tests."]}, "run_times": {"this_property": ["r²SCAN single point with exchange couplings (17 atoms, 5×5×5 k-mesh, spin-polarised): 9.2 min on 16 vCPUs (Intel Xeon).", "UppASD, classical Heisenberg Monte Carlo temperature scan with the model's ground state and spin waves (12 spins and 2,064 couplings per cell, supercells of some thousands of spins): 10 s on 16 vCPUs (AMD EPYC).", "Together these used 2.5 vCPU-hours."]}}